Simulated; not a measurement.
{"formula": "LiAlO2", "space_group": "P4_12_12", "property": "relaxed structure and ground state", "method": {"name": "PBE0", "program": "dft", "in_general": "The crystal is relaxed with density functional theory in a plane-wave PAW code, using PBE0, a hybrid functional with a quarter of exact exchange, with spin. DFT starts from a learned potential's guess (PET-MAD or PET-OMat) where that lies near the starting structure, and from the starting structure too where the guess goes far. A few collinear magnetic orders are tried wherever a moment survives, and the relaxation keeps the starting symmetry unless such an order lowers it. All this is at 0 K, for perfectly ordered crystals, without zero-point energy, spin–orbit coupling, a Hubbard U or long-range dispersion forces. Here r²SCAN relaxes each crystal first and searches its magnetic orders. PBE0 then relaxes it again on a coarser k-mesh, and its energy is corrected to the usual mesh by the change that r²SCAN shows between the two. In HSE06, where we tested it, that leaves an error of about 2 meV per atom in an insulator, and up to 20 in a metal. Where both functionals give a crystal no moments and a gap of over 0.15 eV, and r²SCAN shows that the coarser mesh displaces its structure, that is corrected in the same way."}, "values": {"volume_Å3_per_atom": 10.4, "density_g_per_cm3": 2.63, "formation_energy_eV_per_atom": -2.851, "band_gap_eV": 7.28, "least_direct_gap_eV": 7.28, "magnetic_order": "none"}, "structure": {"cell": {"a": 5.168, "c": 6.234}, "sites": [["Li", "4a", 0.1861, 0.1861, 0], ["Al", "4a", 0.8243, 0.8243, 0], ["O", "8b", 0.1636, 0.7917, 0.9783]], "relaxed_in": "PBE0", "starting_structure": "a measured one from the Crystallography Open Database", "before_relaxation": {"space_group": "P4_12_12", "cell": {"a": 5.159, "c": 6.27}, "sites": [["Li", "4a", 0.1864, 0.1864, 0], ["Al", "4a", 0.8261, 0.8261, 0], ["O", "8b", 0.1631, 0.7903, 0.9774]]}}, "measured": ["Measured at 345 K: a = 5.159 Å and c = 6.270 Å (Wiedemann et al., Chemistry of Materials, 2016; COD 4002659). The relaxed volume is 0.2% smaller. In the measured cell, the relaxed fractional coordinates put every atom within 0.02 Å of its measured place."], "notes_on_the_results": {"notes": ["Relaxed LiAlO₂: space group P4_12_12, 16 atoms in the primitive cell, 10.40 Å³ per atom, 2.63 g/cm³", "Neighbours: Li has 4 O (2 at 1.94 and 2 at 2.05 Å) [LiO₄, with angles of 84, 111 and 122°]. Al has 4 O (2 at 1.75 and 2 at 1.77 Å) [AlO₄ tetrahedron, angles 101 to 112°]. O has 2 Al at 1.75 and 1.77 Å and 2 Li at 1.94 and 2.05 Å. The shortest Li–Al distance is 2.64 Å, Li–Li 3.09 Å and Al–Al 3.11 Å.", "Formation energy: −2.851 eV per atom, from bcc Li (space group Im-3m), fcc Al (space group Fm-3m) and O₂ molecules.", "Magnetism: no moments.", "r²SCAN had relaxed the crystal to 10.39 Å³ per atom.", "Band gap (PBE0): 7.28 eV, direct, at Γ. On this structure r²SCAN's gap is 5.49 eV, and direct."]}, "run_times": {"this_calculation": ["r²SCAN single point, 4 runs (16 atoms): from 10 s (3×3×3 k-mesh) to 19 s (64 k-points, spin-polarised) on 4 vCPUs (Intel Xeon), summing to 60 s.", "r²SCAN relaxation (16 atoms, 64 k-points, 4 steps): 13 s on 4 vCPUs (Intel Xeon).", "PBE0 relaxation (16 atoms, 3×3×3 k-mesh, 4 steps): 29 s on 16 vCPUs (Intel Xeon).", "r²SCAN single point with band energies, 2 runs (16 atoms, 64 k-points): 5 s (bands at 3 k-points) and 31 s (bands at 58 k-points) on 4 vCPUs.", "PBE0 single point (16 atoms, 32 k-points): 27 s on 16 vCPUs (Intel Xeon).", "Together these used 22 vCPU-minutes."]}}